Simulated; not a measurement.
{"series": "A molecule breaks one of a surface atom's bonds (the etchant: X₂; the proton's relay: none; the surface: Si(111), with one H on each top Si atom; the site: 1; the bond: to *Si (a back bond); the atom's end groups: X₂; the atom's bonds to the solid: 2; the earlier steps: 1 × HX)", "what_changes": "the halogen X", "about": "These values are gathered from the members' own records, and the series may have further members that aren't given here. A pair of members is compared in the methods that have both. The methods disagree on it if two put it in opposite orders, each by more than any stated margin, and it's otherwise too close to tell if one is within that margin. Signs are counted likewise. A percentage is null where the mean size is within the margin. Agreement between methods doesn't show that they're right.", "quantities": [{"quantity": "the reaction energy, in eV", "methods_and_checks": ["Plane-wave PAW DFT on slabs in the DFT code, with no zero-point terms. A learned potential proposed the structures, r²SCAN+rVV10 converged them, and any other method is a single point on those. Where 17 saddles from the same search were set against experiments, mostly for small molecules on silicon and metals, r²SCAN+rVV10's energy from the gas was off by 0.38 eV on average (70% of their mean size), and too low in 16. Against seven measured activation energies of eliminations from silanes, halodisilanes and germanes in the gas, r²SCAN+rVV10 with zero-point terms was off by 0.18 eV on average (8%), and missed our mark on the changes between like reactions (0.28 eV off, or about 100% of their mean size). On those molecules ωB97M-V (7%) and CCSD(T) (5%) met our marks. The highest step of one atom's removal didn't predict the measured activation energies of eight whole etches of Si and SiO₂, and missed our mark. Three of those, all by halogens or their atoms, had a stage for which no path to a stable product was found, and the other five were off by 0.8 eV on average (about 80%). RPBE has no dispersion term, so can put a state that dispersion binds, as it does a large adsorbed molecule, far too high. The methods' agreement is therefore also counted without it."], "members": [{"member": "F", "note": "Its own record lists a doubt. A search for the etchant's first reaction there has a record of its own. It's to the lowest product found.", "r²SCAN+rVV10": -7.61, "HSE06-D3(BJ)": -7.32, "rev-vdW-DF2": -7.15, "RPBE": -6.52, "ωB97M-V": -7.75}, {"member": "Cl", "note": "Its own record lists a doubt. A search for the etchant's first reaction there has a record of its own. It's to the lowest product found.", "r²SCAN+rVV10": -2.08, "HSE06-D3(BJ)": -1.94, "rev-vdW-DF2": -1.87, "RPBE": -1.18, "ωB97M-V": -2.15}, {"member": "Br", "note": "Its own record lists a doubt. A search for the etchant's first reaction there has a record of its own. It's to the lowest product found.", "r²SCAN+rVV10": -1.05, "HSE06-D3(BJ)": -1.03, "rev-vdW-DF2": -0.92, "RPBE": -0.16, "ωB97M-V": -1.12}], "agreement": {"margin": 0.03, "all methods but RPBE": {"on_each_member's_sign": {"agree": 3, "disagree": 0}, "on_each_pair's_order": {"agree": 3, "disagree": 0}}, "all methods": {"on_each_member's_sign": {"agree": 3, "disagree": 0}, "on_each_pair's_order": {"agree": 3, "disagree": 0}}, "HSE06-D3(BJ) against r²SCAN+rVV10": {"on_each_member's_sign": {"agree": 3, "disagree": 0}, "on_each_pair's_order": {"agree": 3, "disagree": 0}, "mean_difference": 0.15, "mean_absolute_difference_as_percent_of_the_mean_size": 4.2, "mean_absolute_difference_in_changes_between_members_as_percent_of_their_mean_size": 4.1}, "rev-vdW-DF2 against r²SCAN+rVV10": {"on_each_member's_sign": {"agree": 3, "disagree": 0}, "on_each_pair's_order": {"agree": 3, "disagree": 0}, "mean_difference": 0.267, "mean_absolute_difference_as_percent_of_the_mean_size": 7.4, "mean_absolute_difference_in_changes_between_members_as_percent_of_their_mean_size": 5.0}, "ωB97M-V against r²SCAN+rVV10": {"on_each_member's_sign": {"agree": 3, "disagree": 0}, "on_each_pair's_order": {"agree": 3, "disagree": 0}, "mean_difference": -0.0933, "mean_absolute_difference_as_percent_of_the_mean_size": 2.6, "mean_absolute_difference_in_changes_between_members_as_percent_of_their_mean_size": 1.1}, "RPBE against r²SCAN+rVV10": {"on_each_member's_sign": {"agree": 3, "disagree": 0}, "on_each_pair's_order": {"agree": 3, "disagree": 0}, "mean_difference": 0.96, "mean_absolute_difference_as_percent_of_the_mean_size": 26.8, "mean_absolute_difference_in_changes_between_members_as_percent_of_their_mean_size": 3.0}}}, {"quantity": "the adsorption energy, in eV", "methods_and_checks": ["Plane-wave PAW DFT on slabs in the DFT code, with no zero-point terms. A learned potential proposed the structures, r²SCAN+rVV10 converged them, and any other method is a single point on those. Where 17 saddles from the same search were set against experiments, mostly for small molecules on silicon and metals, r²SCAN+rVV10's energy from the gas was off by 0.38 eV on average (70% of their mean size), and too low in 16. Against seven measured activation energies of eliminations from silanes, halodisilanes and germanes in the gas, r²SCAN+rVV10 with zero-point terms was off by 0.18 eV on average (8%), and missed our mark on the changes between like reactions (0.28 eV off, or about 100% of their mean size). On those molecules ωB97M-V (7%) and CCSD(T) (5%) met our marks. The highest step of one atom's removal didn't predict the measured activation energies of eight whole etches of Si and SiO₂, and missed our mark. Three of those, all by halogens or their atoms, had a stage for which no path to a stable product was found, and the other five were off by 0.8 eV on average (about 80%). RPBE has no dispersion term, so can put a state that dispersion binds, as it does a large adsorbed molecule, far too high. The methods' agreement is therefore also counted without it."], "members": [{"member": "Cl", "note": "Its own record lists a doubt. A search for the etchant's first reaction there has a record of its own. In its product one of the etchant's halogens bridges two atoms.", "r²SCAN+rVV10": -0.24, "HSE06-D3(BJ)": -0.27, "rev-vdW-DF2": -0.26, "RPBE": 0.17, "ωB97M-V": -0.2}, {"member": "Br", "note": "Its own record lists a doubt. A search for the etchant's first reaction there has a record of its own. In its product one of the etchant's halogens bridges two atoms.", "r²SCAN+rVV10": -0.41, "HSE06-D3(BJ)": -0.46, "rev-vdW-DF2": -0.42, "RPBE": 0.06, "ωB97M-V": -0.3}], "agreement": {"margin": 0.03, "all methods but RPBE": {"on_each_member's_sign": {"agree": 2, "disagree": 0}, "on_each_pair's_order": {"agree": 1, "disagree": 0}}, "all methods": {"on_each_member's_sign": {"agree": 0, "disagree": 2}, "on_each_pair's_order": {"agree": 1, "disagree": 0}}, "HSE06-D3(BJ) against r²SCAN+rVV10": {"on_each_member's_sign": {"agree": 2, "disagree": 0}, "on_each_pair's_order": {"agree": 1, "disagree": 0}, "mean_difference": -0.04, "mean_absolute_difference_as_percent_of_the_mean_size": 12.3, "mean_absolute_difference_in_changes_between_members_as_percent_of_their_mean_size": 11.8}, "rev-vdW-DF2 against r²SCAN+rVV10": {"on_each_member's_sign": {"agree": 2, "disagree": 0}, "on_each_pair's_order": {"agree": 1, "disagree": 0}, "mean_difference": -0.015, "mean_absolute_difference_as_percent_of_the_mean_size": 4.6, "mean_absolute_difference_in_changes_between_members_as_percent_of_their_mean_size": 5.9}, "ωB97M-V against r²SCAN+rVV10": {"on_each_member's_sign": {"agree": 2, "disagree": 0}, "on_each_pair's_order": {"agree": 1, "disagree": 0}, "mean_difference": 0.075, "mean_absolute_difference_as_percent_of_the_mean_size": 23.1, "mean_absolute_difference_in_changes_between_members_as_percent_of_their_mean_size": 41.2}, "RPBE against r²SCAN+rVV10": {"on_each_member's_sign": {"agree": 0, "disagree": 2}, "on_each_pair's_order": {"agree": 1, "disagree": 0}, "mean_difference": 0.44, "mean_absolute_difference_as_percent_of_the_mean_size": 135.4, "mean_absolute_difference_in_changes_between_members_as_percent_of_their_mean_size": 35.3}}}]}